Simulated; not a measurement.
{"title": "Ge in place of Al, by its depth in AlAs(110)", "sort": "surface segregation", "process": "epitaxy on AlAs from the vapour, or its doping, pretreatment or contamination", "equation": "Ge (deep) + Al (shallow) → Ge (shallow) + Al (deep)", "surface": "AlAs(110): unreconstructed, and the face of cleavage rather than the usual one of growth. It is clean.", "series": [{"series": "surface segregation, as the dopant changes (its sublattice: cation sites; crystal: AlAs; face: (110); cover: none)", "what_changes": "the dopant", "here": "Ge"}, {"series": "surface segregation, as the crystal changes (dopant: Ge; its sublattice: cation sites; face: (110); cover: none)", "what_changes": "the crystal", "here": "AlAs"}], "method": {"slab": "The slab has 9 atomic layers, and was built at the bulk's r²SCAN+rVV10 lattice constants. Its lowest layer is held, as is the underside's ending of H. The top's reconstruction and cover were chosen, and weren't tested against others. The dopant was relaxed from the lattice's sites, and from those with four neighbours in the lattice also with one bond stretched. No other form, such as an interstitial, was searched for. For this record DFT relaxed all but the 24 held atoms of the slab's 120 (Al₅₃GeAs₅₄H₁₂), in a periodic cell of 12.02 by 11.33 Å at 90° (1.36 nm²) that is 30 Å high.", "dft": "Plane-wave PAW DFT in our DFT code, with a cutoff of 510 eV (around which the plane waves fade out), a 2×2 mesh of k-points shifted from Γ by 0.5 and 0.5 of a step, Gaussian smearing of 0.02 eV and a dipole correction. Structures were converged on r²SCAN+rVV10's own forces, to 0.03 eV/Å unless a doubt says otherwise, by our optimiser, in which a learned potential only chooses the next point. Each energy is then a single point with a search for lower electronic states, magnetic ones included. The values in HSE06-D3(BJ), rev-vdW-DF2 and RPBE are such single points on r²SCAN+rVV10's structures, and not those methods' own minima or saddles. RPBE has no dispersion term, so can put a state that dispersion binds, as it does a large adsorbed molecule, far too high.", "search": "Each slab was relaxed by DFT from the built lattice, with no search for rebuilt forms, so a lower form may exist.", "warnings": "The optimiser's points go through the program's interface for dynamics, which can warn of a trajectory's energy whenever the search jumps to an unrelated structure. A real change of electronic state at a given structure shows against its single point, and is then listed as a doubt."}, "known_errors": ["This sort of step missed our check against measurements. Against 6 measured segregation enthalpies on Si(001) and Ge(001), r²SCAN+rVV10 was off by 0.29 eV on average (53% of their mean size), and too low in 4. On the same structures the error was 0.30 eV (53%) in HSE06-D3(BJ), 0.26 eV (47%) in rev-vdW-DF2, 0.28 eV (51%) in RPBE. Of 9 differences over 0.3 eV between those cases, r²SCAN+rVV10 had the right sign in 8, and was off by 0.39 eV (72%) on average. The references are all one laboratory's, from growth that may not have reached equilibrium, and no compound was checked.", "On our structures, mostly of non-metals, VASP's single points repeated 133 of r²SCAN+rVV10's barriers to 0.008 eV on average (1% of their mean size), and 159 reaction energies to 0.012 eV (1%). A finer k-mesh moved such values by under 0.01 eV on average (under 1%), and by 0.17 eV at most.", "Segregation energies can depend more on the k-mesh than that average, where the dopant gives a carrier. A dopant can also give its carrier to the surface's own states, and its energy then needn't have levelled off by the deep reference's layer.", "Energies are electronic ones, extrapolated to no smearing, with no zero-point, thermal or entropy terms and no spin–orbit coupling. They hold for this slab and coverage, and the slab's size wasn't varied for this case."], "values": [{"quantity": "segregation energy to the top atomic layer", "definition": "The neutral slab's energy with the Ge atom there, less that with it in the sixth atomic layer, so it's negative where the shallower site is favoured. There is one Ge atom to 136 Å² of the face, so neither state is the dilute bulk's.", "eV": {"r²SCAN+rVV10": -0.94, "HSE06-D3(BJ)": -1.03, "rev-vdW-DF2": -0.77, "RPBE": -0.79}, "agreement": "The slab's 3 methods with dispersion agree on the sign, and span 0.26 eV, or 28% of r²SCAN+rVV10's value. RPBE, without dispersion, has the same sign as r²SCAN+rVV10."}, {"quantity": "segregation energy to the second atomic layer", "definition": "As for the value before, at this site.", "eV": {"r²SCAN+rVV10": -0.27, "HSE06-D3(BJ)": -0.36, "rev-vdW-DF2": -0.2, "RPBE": -0.25}, "agreement": "The slab's 3 methods with dispersion agree on the sign, and span 0.16 eV, or 59% of r²SCAN+rVV10's value. RPBE, without dispersion, has the same sign as r²SCAN+rVV10."}, {"quantity": "segregation energy to the third atomic layer", "definition": "As for the value before, at this site.", "eV": {"r²SCAN+rVV10": -0.25, "HSE06-D3(BJ)": -0.32, "rev-vdW-DF2": -0.19, "RPBE": -0.26}, "agreement": "The slab's 3 methods with dispersion agree on the sign, and span 0.13 eV, or 52% of r²SCAN+rVV10's value. RPBE, without dispersion, has the same sign as r²SCAN+rVV10."}, {"quantity": "segregation energy to the fourth atomic layer", "definition": "As for the value before, at this site.", "eV": {"r²SCAN+rVV10": -0.12, "HSE06-D3(BJ)": -0.21, "rev-vdW-DF2": -0.07, "RPBE": -0.13}, "agreement": "The slab's 3 methods with dispersion agree on the sign, and span 0.14 eV, or 117% of r²SCAN+rVV10's value. RPBE, without dispersion, has the same sign as r²SCAN+rVV10."}], "notes": ["HSE06-D3(BJ)'s values are less sure, since the program warned of the state “Ge in the second atomic layer”, the state “Ge in the third atomic layer” and the state “Ge in the fourth atomic layer” (gap may close)."], "states": {"about": "All of these are r²SCAN+rVV10's, unless a key names another method. An atom's number is its place in the cell, and a bonded neighbour is any atom within about 1.3 times the sum of the covalent radii, which at a saddle can be a mere contact. Atoms' moments are Hirshfeld's. A slab's gap and edges are those of the whole thin slab at its k-points, surface states and underside included, so they aren't the material's own. Those points omit Γ, so they can overstate even the slab's gap, and serve only to compare states. The dipole is the whole cell's, and is positive where its positive end is on top.", "each": [{"state": "Ge in the top atomic layer", "formula": "Al₅₃GeAs₅₄H₁₂", "forms_relaxed_by_dft": 1, "bonded_neighbours_Å": {"Ge8": "As20 2.46, As5 2.46, As4 2.46"}, "bader_charges_e": {"Ge8": 0.39}, "moments_muB": {"cell": 1.0, "Ge8": 0.5}, "gap_eV": {"r²SCAN+rVV10": 0.97, "HSE06-D3(BJ)": 1.28}, "band_edges_from_the_vacuum_eV": {"r²SCAN+rVV10": {"highest_filled": -5.22, "lowest_empty": -4.26}, "HSE06-D3(BJ)": {"highest_filled": -5.36, "lowest_empty": -4.08}}, "dipole_e_Å": 0.01, "positions_Å": "As4 2.03 4.04 23.51; As5 5.98 4.04 23.51; Ge8 4.01 5.48 23.18; As20 4.01 7.00 21.25"}, {"state": "Ge in the second atomic layer", "formula": "Al₅₃GeAs₅₄H₁₂", "forms_relaxed_by_dft": 2, "bonded_neighbours_Å": {"Ge16": "As4 2.43, As13 2.47, As14 2.47, As28 2.47"}, "bader_charges_e": {"Ge16": 0.51}, "moments_muB": {"cell": 1.0}, "gap_eV": {"r²SCAN+rVV10": 0.27, "HSE06-D3(BJ)": 0.37}, "band_edges_from_the_vacuum_eV": {"r²SCAN+rVV10": {"highest_filled": -4.3, "lowest_empty": -4.03}, "HSE06-D3(BJ)": {"highest_filled": -4.24, "lowest_empty": -3.87}}, "dipole_e_Å": 0.01, "positions_Å": "As4 2.00 3.95 23.45; As13 -0.02 1.35 21.26; As14 4.02 1.35 21.26; Ge16 2.00 2.77 21.33; As28 2.00 4.17 19.29"}, {"state": "Ge in the third atomic layer", "formula": "Al₅₃GeAs₅₄H₁₂", "forms_relaxed_by_dft": 2, "bonded_neighbours_Å": {"Ge32": "As20 2.46, As28 2.47, As29 2.47, As44 2.48"}, "bader_charges_e": {"Ge32": 0.52}, "moments_muB": {"cell": 1.0, "Al8": 0.14}, "gap_eV": {"r²SCAN+rVV10": 0.29, "HSE06-D3(BJ)": 0.38}, "band_edges_from_the_vacuum_eV": {"r²SCAN+rVV10": {"highest_filled": -4.44, "lowest_empty": -4.15}, "HSE06-D3(BJ)": {"highest_filled": -4.37, "lowest_empty": -3.99}}, "dipole_e_Å": -0.15, "positions_Å": "As20 4.01 6.97 21.29; As28 1.99 4.14 19.36; As29 6.02 4.14 19.36; Ge32 4.01 5.58 19.27; As44 4.01 7.03 17.26"}, {"state": "Ge in the fourth atomic layer", "formula": "Al₅₃GeAs₅₄H₁₂", "forms_relaxed_by_dft": 2, "bonded_neighbours_Å": {"Ge40": "As28 2.45, As38 2.46, As37 2.47, As52 2.47"}, "bader_charges_e": {"Ge40": 0.54}, "moments_muB": {"cell": 1.0}, "gap_eV": {"r²SCAN+rVV10": 0.2, "HSE06-D3(BJ)": 0.31}, "band_edges_from_the_vacuum_eV": {"r²SCAN+rVV10": {"highest_filled": -4.37, "lowest_empty": -4.18}, "HSE06-D3(BJ)": {"highest_filled": -4.32, "lowest_empty": -4.01}}, "dipole_e_Å": -0.3, "positions_Å": "As28 2.00 4.16 19.34; As37 0.00 1.34 17.30; As38 4.01 1.34 17.30; Ge40 2.00 2.77 17.32; As52 2.00 4.17 15.29"}, {"state": "Ge in the sixth atomic layer", "formula": "Al₅₃GeAs₅₄H₁₂", "forms_relaxed_by_dft": 2, "bonded_neighbours_Å": {"Ge64": "As61 2.52, As62 2.52, As52 2.53, As76 2.54"}, "bader_charges_e": {"Ge64": 0.49}, "moments_muB": {"cell": 1.0, "Ge64": 0.12}, "gap_eV": {"r²SCAN+rVV10": 0.13, "HSE06-D3(BJ)": 0.18}, "band_edges_from_the_vacuum_eV": {"r²SCAN+rVV10": {"highest_filled": -4.16, "lowest_empty": -4.03}, "HSE06-D3(BJ)": {"highest_filled": -4.05, "lowest_empty": -3.88}}, "dipole_e_Å": -0.08, "positions_Å": "As52 2.00 4.21 15.38; As61 -0.04 1.30 13.32; As62 4.05 1.30 13.32; Ge64 2.00 2.76 13.30; As76 2.00 4.21 11.22"}]}, "run_times": ["r²SCAN+rVV10 relaxation in our DFT code, with the learned potential PET-MAD choosing the steps, 9 runs (120 atoms): 357 to 4,429 s each on 16 vCPUs (AMD EPYC, Intel Xeon).", "r²SCAN+rVV10 single point in our DFT code, with a search for lower electronic states, 9 runs (120 atoms): 276 to 1,837 s each on 16 vCPUs (AMD EPYC, Intel Xeon).", "rev-vdW-DF2 single point in our DFT code, with a search for lower electronic states, 5 runs (120 atoms): 174 to 596 s each on 16 vCPUs (AMD EPYC).", "RPBE single point in our DFT code, with a search for lower electronic states, 5 runs (120 atoms): 230 to 827 s each on 16 vCPUs (AMD EPYC, Intel Xeon).", "HSE06-D3(BJ) single point in our DFT code, with a search for lower electronic states, 5 runs (120 atoms): 28 to 31 s each on one H100."]}